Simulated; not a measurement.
{"formula": "Rb2SrCr2O8", "space_group": "R-3m", "property": "surface energy and band edges", "of": {"face": "(0 1 -1 2)", "termination": "O, with Rb at 0.33 Å beneath it as cut"}, "method": {"name": "r²SCAN on a slab, with HSE06 for the band edges that are marked so", "program": "dft", "known_error": "In our tests on ten faces, ionisation energies were on average 0.4 eV off in HSE06 and 0.8 in r²SCAN, and up to 1.1 and 1.7 too low (MgO), and seven faces' affinities 0.3 and 0.4 eV off on average, and up to 0.9 and 1.2; the surface energy is untested."}, "notes": ["The band edges are the crystal's own, and leave out the face's states in the gap.", "The cut breaks 17.4 Rb–O (2.75 to 3.04 Å) and 4.4 Sr–O (2.61 Å) bonds per nm², besides 4.4 Sr–O (3.31 Å) contacts, for the two new faces together.", "The slab is bare and stoichiometric. A learned potential (PET-OMat) chose its cut and starting positions, from which r²SCAN relaxed it, with its middle held. A reconstruction may have been missed.", "The remaining notes are on the crystal's structure and ground state.", "In a chromate or an alkali metal's vanadate, the gap in r²SCAN can be too wide, as four were by 15 to 23% in our tests."], "caution": "Some of these results are doubtful; see the notes after them.", "structure": {"cell": {"a": 5.718, "c": 21.949}, "sites": [["Rb", "6c", 0, 0, 0.1984], ["Sr", "3a", 0, 0, 0], ["Cr", "6c", 0, 0, 0.3974], ["O", "6c", 0, 0, 0.3235], ["O", "18h", 0.1572, 0.8428, 0.5782]], "relaxed_in": "r²SCAN", "starting_structure": "a calculated one from the Materials Cloud three-dimensional crystals database, as copied in the data set Massive Atomic Diversity", "slab": {"atoms": 65, "thickness_A": 22.6, "surface_cell": {"a": 5.72, "b": 8.03, "gamma": 90.0}}}, "values": {"surface_energy_J_per_m2": 0.36, "ionisation_energy_eV": 6.96, "electron_affinity_eV": 3.74, "ionisation_energy_hse06_eV": 7.7, "electron_affinity_hse06_eV": 3.33, "gap_at_face_eV": 2.56, "filled_surface_states_above_valence_top_eV": 0.65, "tensile_surface_stress_averaged_over_directions_N_per_m": 0.7, "outer_atoms_move_out_from_slab_middle_A": {"O": -0.01}}, "ground_state": {"method": "r²SCAN", "program": "dft", "energy_above_hull_meV_per_atom": 0, "magnetic_order": "none"}, "notes_on_the_results": {"notes": ["Relaxed in a learned potential, the crystal itself gains a little by distorting, which may have lowered this surface energy by up to 0.03 J/m².", "The surface stress isn't converged with thickness: a thinner slab gives 1.0 N/m."]}, "run_times": {"this_property": ["The learned potential PET-OMat, first guess at the structure, which DFT may not use (13 atoms): 11 s on 4 vCPUs (AMD EPYC).", "The learned potential PET-OMat, screening and relaxations of candidate slabs, 4 runs (at most 128 atoms): from 1.7 min (1 face) to 6.5 min (13 faces) on 16 vCPUs, summing to 15 min.", "r²SCAN relaxation in a fixed cell, 7 runs (cell with vacuum): from 21 s (39 atoms, 6 k-points, 6 steps) to 93 s (104 atoms, 6 k-points, 7 steps) on 16 vCPUs (AMD EPYC), summing to 5.3 min.", "r²SCAN single point, 8 runs (cell with vacuum): from 16 s (39 atoms, 12 k-points) to 72 s (104 atoms, 8 k-points) on 16 vCPUs (AMD EPYC), summing to 3.8 min.", "r²SCAN single point, 5 runs: from 13 s (13 atoms, 72 k-points) to 41 s (39 atoms, 6 k-points, cell with vacuum) on 4 vCPUs (AMD EPYC), summing to 1.8 min.", "r²SCAN single point with band energies, 3 runs (cell with vacuum): from 46 s (65 atoms, 16 k-points, bands at 26 k-points) to 1.9 min (104 atoms, 8 k-points, bands at 18 k-points) on 16 vCPUs (AMD EPYC), summing to 3.5 min.", "r²SCAN single point with band energies, 2 runs (13 atoms, bands at 1 k-point): 5 s (25 k-points) and 6 s (49 k-points) on 4 vCPUs (AMD EPYC).", "HSE06 single point with band energies (13 atoms, 25 k-points, bands at 2 k-points): 11 s on 16 vCPUs (AMD EPYC).", "HSE06 single point, 2 runs (cell with vacuum): 52 s (39 atoms, 6 k-points) and 79 s (65 atoms, 3 k-points) on 16 vCPUs (AMD EPYC).", "Together these used 8.2 vCPU-hours.", "These runs were for 4 cuts of its faces together."]}}